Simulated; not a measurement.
{"series": "Responses to fields and strains: GaN with 8 X on cation sites and 8 Si on cation sites, in a cell of 48 formula units, as a film at +2% strain", "what_changes": "the element X", "about": "These values are gathered from the members' own records, and the series may have further members that aren't given here. A pair of members is compared in the methods that have both. The methods disagree on it if two put it in opposite orders, each by more than any stated margin, and it's otherwise too close to tell if one is within that margin. Signs are counted likewise. A percentage is null where the mean size is within the margin. Agreement between methods doesn't show that they're right.", "quantities": [{"quantity": "the wurtzite phase's static permittivity along c", "methods_and_checks": ["DFT, for one domain at 0 K, from structures that the learned potential PET-MAD proposed. Each functional has its own relaxations. Against measurements, the static permittivity of stress-free cells in r²SCAN+rVV10 had errors of +0 to +1% (2 values) in GaN."], "members": [{"member": "Mg", "r²SCAN+rVV10": 10.72, "r²SCAN": 10.79, "PBEsol": 11.45, "LDA": 11.0}, {"member": "Ca", "r²SCAN+rVV10": 11.85, "r²SCAN": 12.04, "PBEsol": 12.65, "LDA": 12.12}, {"member": "Zn", "r²SCAN+rVV10": 11.09, "r²SCAN": 11.18, "PBEsol": 11.86, "LDA": 11.35}], "agreement": {"margin": 0.05, "all methods": {"on_each_member's_sign": {"agree": 3, "disagree": 0}, "on_each_pair's_order": {"agree": 3, "disagree": 0}}, "r²SCAN against r²SCAN+rVV10": {"on_each_member's_sign": {"agree": 3, "disagree": 0}, "on_each_pair's_order": {"agree": 3, "disagree": 0}, "mean_difference": 0.117, "mean_absolute_difference_as_percent_of_the_mean_size": 1.0, "mean_absolute_difference_in_changes_between_members_as_percent_of_their_mean_size": 10.6}, "PBEsol against r²SCAN+rVV10": {"on_each_member's_sign": {"agree": 3, "disagree": 0}, "on_each_pair's_order": {"agree": 3, "disagree": 0}, "mean_difference": 0.767, "mean_absolute_difference_as_percent_of_the_mean_size": 6.8, "mean_absolute_difference_in_changes_between_members_as_percent_of_their_mean_size": 6.2}, "LDA against r²SCAN+rVV10": {"on_each_member's_sign": {"agree": 3, "disagree": 0}, "on_each_pair's_order": {"agree": 3, "disagree": 0}, "mean_difference": 0.27, "mean_absolute_difference_as_percent_of_the_mean_size": 2.4, "mean_absolute_difference_in_changes_between_members_as_percent_of_their_mean_size": 1.8}}}, {"quantity": "the wurtzite phase's e33, in C/m²", "methods_and_checks": ["DFT, for one domain at 0 K, from structures that the learned potential PET-MAD proposed. Each functional has its own relaxations. This quantity wasn't checked against measurements in GaN."], "members": [{"member": "Mg", "r²SCAN+rVV10": 1.23, "r²SCAN": 1.16, "PBEsol": 1.21, "LDA": 1.28}, {"member": "Ca", "r²SCAN+rVV10": 1.1, "r²SCAN": 0.99, "PBEsol": 1.13, "LDA": 1.24}, {"member": "Zn", "r²SCAN+rVV10": 1.0, "r²SCAN": 0.94, "PBEsol": 0.99, "LDA": 1.05}], "agreement": {"margin": 0.015, "all methods": {"on_each_member's_sign": {"agree": 3, "disagree": 0}, "on_each_pair's_order": {"agree": 3, "disagree": 0}}, "r²SCAN against r²SCAN+rVV10": {"on_each_member's_sign": {"agree": 3, "disagree": 0}, "on_each_pair's_order": {"agree": 3, "disagree": 0}, "mean_difference": -0.08, "mean_absolute_difference_as_percent_of_the_mean_size": 7.2, "mean_absolute_difference_in_changes_between_members_as_percent_of_their_mean_size": 21.7}, "PBEsol against r²SCAN+rVV10": {"on_each_member's_sign": {"agree": 3, "disagree": 0}, "on_each_pair's_order": {"agree": 3, "disagree": 0}, "mean_difference": 0.0, "mean_absolute_difference_as_percent_of_the_mean_size": 1.8, "mean_absolute_difference_in_changes_between_members_as_percent_of_their_mean_size": 21.7}, "LDA against r²SCAN+rVV10": {"on_each_member's_sign": {"agree": 3, "disagree": 0}, "on_each_pair's_order": {"agree": 3, "disagree": 0}, "mean_difference": 0.08, "mean_absolute_difference_as_percent_of_the_mean_size": 7.2, "mean_absolute_difference_in_changes_between_members_as_percent_of_their_mean_size": 39.1}}}, {"quantity": "the wurtzite phase's d33 with its plane clamped, in pm/V", "methods_and_checks": ["DFT, for one domain at 0 K, from structures that the learned potential PET-MAD proposed. Each functional has its own relaxations. This quantity wasn't checked against measurements in GaN."], "members": [{"member": "Mg", "r²SCAN+rVV10": 3.84, "r²SCAN": 3.66, "PBEsol": 4.05, "LDA": 4.01}, {"member": "Ca", "r²SCAN+rVV10": 4.15, "r²SCAN": 3.8, "PBEsol": 4.57, "LDA": 4.7}, {"member": "Zn", "r²SCAN+rVV10": 2.83, "r²SCAN": 2.67, "PBEsol": 2.93, "LDA": 2.9}], "agreement": {"margin": 0.05, "all methods": {"on_each_member's_sign": {"agree": 3, "disagree": 0}, "on_each_pair's_order": {"agree": 3, "disagree": 0}}, "r²SCAN against r²SCAN+rVV10": {"on_each_member's_sign": {"agree": 3, "disagree": 0}, "on_each_pair's_order": {"agree": 3, "disagree": 0}, "mean_difference": -0.23, "mean_absolute_difference_as_percent_of_the_mean_size": 6.4, "mean_absolute_difference_in_changes_between_members_as_percent_of_their_mean_size": 14.4}, "PBEsol against r²SCAN+rVV10": {"on_each_member's_sign": {"agree": 3, "disagree": 0}, "on_each_pair's_order": {"agree": 3, "disagree": 0}, "mean_difference": 0.243, "mean_absolute_difference_as_percent_of_the_mean_size": 6.7, "mean_absolute_difference_in_changes_between_members_as_percent_of_their_mean_size": 24.2}, "LDA against r²SCAN+rVV10": {"on_each_member's_sign": {"agree": 3, "disagree": 0}, "on_each_pair's_order": {"agree": 3, "disagree": 0}, "mean_difference": 0.263, "mean_absolute_difference_as_percent_of_the_mean_size": 7.3, "mean_absolute_difference_in_changes_between_members_as_percent_of_their_mean_size": 36.4}}}, {"quantity": "the wurtzite phase's thickness coupling kt², in %", "methods_and_checks": ["DFT, for one domain at 0 K, from structures that the learned potential PET-MAD proposed. Each functional has its own relaxations. This quantity wasn't checked against measurements in GaN."], "members": [{"member": "Mg", "r²SCAN+rVV10": 4.7, "r²SCAN": 4.3, "PBEsol": 4.6, "LDA": 5.0}, {"member": "Ca", "r²SCAN+rVV10": 4.2, "r²SCAN": 3.4, "PBEsol": 4.4, "LDA": 5.2}, {"member": "Zn", "r²SCAN+rVV10": 2.8, "r²SCAN": 2.5, "PBEsol": 2.7, "LDA": 2.9}], "agreement": {"margin": 0.15, "all methods": {"on_each_member's_sign": {"agree": 3, "disagree": 0}, "on_each_pair's_order": {"agree": 2, "disagree": 1}}, "r²SCAN against r²SCAN+rVV10": {"on_each_member's_sign": {"agree": 3, "disagree": 0}, "on_each_pair's_order": {"agree": 3, "disagree": 0}, "mean_difference": -0.5, "mean_absolute_difference_as_percent_of_the_mean_size": 12.8, "mean_absolute_difference_in_changes_between_members_as_percent_of_their_mean_size": 26.3}, "PBEsol against r²SCAN+rVV10": {"on_each_member's_sign": {"agree": 3, "disagree": 0}, "on_each_pair's_order": {"agree": 3, "disagree": 0}, "mean_difference": 0.0, "mean_absolute_difference_as_percent_of_the_mean_size": 3.4, "mean_absolute_difference_in_changes_between_members_as_percent_of_their_mean_size": 15.8}, "LDA against r²SCAN+rVV10": {"on_each_member's_sign": {"agree": 3, "disagree": 0}, "on_each_pair's_order": {"agree": 2, "disagree": 1}, "mean_difference": 0.467, "mean_absolute_difference_as_percent_of_the_mean_size": 12.0, "mean_absolute_difference_in_changes_between_members_as_percent_of_their_mean_size": 47.4}}}, {"quantity": "the wurtzite phase's C33, in GPa", "methods_and_checks": ["DFT, for one domain at 0 K, from structures that the learned potential PET-MAD proposed. Each functional has its own relaxations. Against measurements, the stiffness of stress-free cells in r²SCAN+rVV10 had errors of −2 to +5% (5 values) in GaN."], "members": [{"member": "Mg", "r²SCAN+rVV10": 319.0, "r²SCAN": 317.0, "PBEsol": 300.0, "LDA": 320.0}, {"member": "Ca", "r²SCAN+rVV10": 265.0, "r²SCAN": 260.0, "PBEsol": 247.0, "LDA": 265.0}, {"member": "Zn", "r²SCAN+rVV10": 355.0, "r²SCAN": 351.0, "PBEsol": 336.0, "LDA": 360.0}], "agreement": {"margin": 1.5, "all methods": {"on_each_member's_sign": {"agree": 3, "disagree": 0}, "on_each_pair's_order": {"agree": 3, "disagree": 0}}, "r²SCAN against r²SCAN+rVV10": {"on_each_member's_sign": {"agree": 3, "disagree": 0}, "on_each_pair's_order": {"agree": 3, "disagree": 0}, "mean_difference": -3.67, "mean_absolute_difference_as_percent_of_the_mean_size": 1.2, "mean_absolute_difference_in_changes_between_members_as_percent_of_their_mean_size": 3.3}, "PBEsol against r²SCAN+rVV10": {"on_each_member's_sign": {"agree": 3, "disagree": 0}, "on_each_pair's_order": {"agree": 3, "disagree": 0}, "mean_difference": -18.7, "mean_absolute_difference_as_percent_of_the_mean_size": 6.0, "mean_absolute_difference_in_changes_between_members_as_percent_of_their_mean_size": 1.1}, "LDA against r²SCAN+rVV10": {"on_each_member's_sign": {"agree": 3, "disagree": 0}, "on_each_pair's_order": {"agree": 3, "disagree": 0}, "mean_difference": 2.0, "mean_absolute_difference_as_percent_of_the_mean_size": 0.6, "mean_absolute_difference_in_changes_between_members_as_percent_of_their_mean_size": 5.6}}}]}